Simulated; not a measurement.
{"series": "surface segregation, as the face changes (dopant: Ca; its sublattice: cation sites; crystal: InN; cover: none)", "what_changes": "the face", "about": "These values are gathered from the members' own records, and the series may have further members that aren't given here. A pair of members is compared in the methods that have both. The methods disagree on it if two put it in opposite orders, each by more than any stated margin, and it's otherwise too close to tell if one is within that margin. Signs are counted likewise. A percentage is null where the mean size is within the margin. Agreement between methods doesn't show that they're right.", "quantities": [{"quantity": "the segregation energy from a deep layer to the lowest site in the outermost layer of the atoms that it replaces, with any cover left in place, in eV", "methods_and_checks": ["Plane-wave PAW DFT on slabs in the DFT code, with no zero-point terms. The structures were relaxed with r²SCAN+rVV10, and any other method is a single point on those. This sort of step missed our check against measurements. Against 6 measured segregation enthalpies on Si(001) and Ge(001), r²SCAN+rVV10 was off by 0.29 eV on average (53% of their mean size), and too low in 4. On the same structures the error was 0.30 eV (53%) in HSE06-D3(BJ), 0.26 eV (47%) in rev-vdW-DF2, 0.28 eV (51%) in RPBE. Of 9 differences over 0.3 eV between those cases, r²SCAN+rVV10 had the right sign in 8, and was off by 0.39 eV (72%) on average. The references are all one laboratory's, from growth that may not have reached equilibrium, and no compound was checked. RPBE has no dispersion term, so can put a state that dispersion binds, as it does a large adsorbed molecule, far too high. The methods' agreement is therefore also counted without it. "], "members": [{"member": "(0001)-2×2 with metal adatoms", "note": "Its own record lists a doubt. Its deep reference's carrier lies at the surface, so the value depends on that depth. The program warned of one of its states in rev-vdW-DF2 and RPBE.", "r²SCAN+rVV10": 1.07, "HSE06-D3(BJ)": 1.27, "rev-vdW-DF2": 1.16, "RPBE": 1.27}, {"member": "(10-10)", "note": "Its own record lists a doubt.", "r²SCAN+rVV10": -1.66, "HSE06-D3(BJ)": -1.99, "rev-vdW-DF2": -1.24, "RPBE": -1.25}], "agreement": {"margin": 0.03, "all methods but RPBE": {"on_each_member's_sign": {"agree": 2, "disagree": 0}, "on_each_pair's_order": {"agree": 1, "disagree": 0}}, "all methods": {"on_each_member's_sign": {"agree": 2, "disagree": 0}, "on_each_pair's_order": {"agree": 1, "disagree": 0}}, "HSE06-D3(BJ) against r²SCAN+rVV10": {"on_each_member's_sign": {"agree": 2, "disagree": 0}, "on_each_pair's_order": {"agree": 1, "disagree": 0}, "mean_difference": -0.065, "mean_absolute_difference_as_percent_of_the_mean_size": 19.4, "mean_absolute_difference_in_changes_between_members_as_percent_of_their_mean_size": 19.4}, "rev-vdW-DF2 against r²SCAN+rVV10": {"on_each_member's_sign": {"agree": 2, "disagree": 0}, "on_each_pair's_order": {"agree": 1, "disagree": 0}, "mean_difference": 0.255, "mean_absolute_difference_as_percent_of_the_mean_size": 18.7, "mean_absolute_difference_in_changes_between_members_as_percent_of_their_mean_size": 12.1}, "RPBE against r²SCAN+rVV10": {"on_each_member's_sign": {"agree": 2, "disagree": 0}, "on_each_pair's_order": {"agree": 1, "disagree": 0}, "mean_difference": 0.305, "mean_absolute_difference_as_percent_of_the_mean_size": 22.3, "mean_absolute_difference_in_changes_between_members_as_percent_of_their_mean_size": 7.7}}}, {"quantity": "the segregation energy from a deep layer to the lowest site in the second outermost layer of the atoms that it replaces, with any cover left in place, in eV", "methods_and_checks": ["Plane-wave PAW DFT on slabs in the DFT code, with no zero-point terms. The structures were relaxed with r²SCAN+rVV10, and any other method is a single point on those. This sort of step missed our check against measurements. Against 6 measured segregation enthalpies on Si(001) and Ge(001), r²SCAN+rVV10 was off by 0.29 eV on average (53% of their mean size), and too low in 4. On the same structures the error was 0.30 eV (53%) in HSE06-D3(BJ), 0.26 eV (47%) in rev-vdW-DF2, 0.28 eV (51%) in RPBE. Of 9 differences over 0.3 eV between those cases, r²SCAN+rVV10 had the right sign in 8, and was off by 0.39 eV (72%) on average. The references are all one laboratory's, from growth that may not have reached equilibrium, and no compound was checked. RPBE has no dispersion term, so can put a state that dispersion binds, as it does a large adsorbed molecule, far too high. The methods' agreement is therefore also counted without it. "], "members": [{"member": "(0001)-2×2 with metal adatoms", "note": "Its own record lists a doubt. Its deep reference's carrier lies at the surface, so the value depends on that depth. The program warned of one of its states in rev-vdW-DF2 and RPBE.", "r²SCAN+rVV10": -0.9, "HSE06-D3(BJ)": -0.79, "rev-vdW-DF2": -0.79, "RPBE": -0.83}, {"member": "(10-10)", "note": "Its own record lists a doubt.", "r²SCAN+rVV10": -0.18, "HSE06-D3(BJ)": -0.51, "rev-vdW-DF2": -0.03, "RPBE": -0.04}], "agreement": {"margin": 0.03, "all methods but RPBE": {"on_each_member's_sign": {"agree": 1, "disagree": 0, "too_close_to_tell": 1}, "on_each_pair's_order": {"agree": 1, "disagree": 0}}, "all methods": {"on_each_member's_sign": {"agree": 1, "disagree": 0, "too_close_to_tell": 1}, "on_each_pair's_order": {"agree": 1, "disagree": 0}}, "HSE06-D3(BJ) against r²SCAN+rVV10": {"on_each_member's_sign": {"agree": 2, "disagree": 0}, "on_each_pair's_order": {"agree": 1, "disagree": 0}, "mean_difference": -0.11, "mean_absolute_difference_as_percent_of_the_mean_size": 40.7, "mean_absolute_difference_in_changes_between_members_as_percent_of_their_mean_size": 61.1}, "rev-vdW-DF2 against r²SCAN+rVV10": {"on_each_member's_sign": {"agree": 1, "disagree": 0, "too_close_to_tell": 1}, "on_each_pair's_order": {"agree": 1, "disagree": 0}, "mean_difference": 0.13, "mean_absolute_difference_as_percent_of_the_mean_size": 24.1, "mean_absolute_difference_in_changes_between_members_as_percent_of_their_mean_size": 5.6}, "RPBE against r²SCAN+rVV10": {"on_each_member's_sign": {"agree": 2, "disagree": 0}, "on_each_pair's_order": {"agree": 1, "disagree": 0}, "mean_difference": 0.105, "mean_absolute_difference_as_percent_of_the_mean_size": 19.4, "mean_absolute_difference_in_changes_between_members_as_percent_of_their_mean_size": 9.7}}}]}